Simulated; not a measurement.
{"formula": "Li3PO4", "space_group": "Pnma", "property": "refractive index and optical absorption", "method": {"name": "r²SCAN by independent particles, moved to HSE06's gap, without excitons, local fields, phonons or spin–orbit coupling", "program": "dft", "known_error": "In our tests on 54 crystals with direct gaps over 1.2 eV, it missed the refractive index measured below the gap by 3% on average, while Abbe numbers were about a quarter too high, and absorption near the edge was often only half the measured."}, "notes": ["The onsets share the error of HSE06's gap. In our tests on 19 crystals other than halides to which it gave over 6 eV, HSE06 missed the measured gap, mostly an edge of absorption, by 0.65 eV on average, and was usually too narrow.", "The remaining notes are on the crystal's structure and ground state.", "The gap in r²SCAN is typically 20 to 30% too narrow, by our tests."], "structure": {"cell": {"a": 10.444, "b": 6.092, "c": 4.906}, "sites": [["Li", "4c", 0.076, 0.25, 0.2024], ["Li", "8d", 0.1639, 0.5018, 0.8033], ["P", "4c", 0.4118, 0.25, 0.8089], ["O", "4c", 0.051, 0.25, 0.7951], ["O", "4c", 0.4109, 0.25, 0.1241], ["O", "8d", 0.1586, 0.5428, 0.2053]], "relaxed_in": "r²SCAN", "starting_structure": "a measured one from the Crystallography Open Database"}, "values": {"refractive_index_at_long_wavelengths": 1.55, "electronic_permittivity": 2.41, "refractive_index_at_589_nm": 1.56, "birefringence_at_long_wavelengths": 0.002, "birefringence_at_589_nm": 0.002, "abbe_number": 86, "onset_of_direct_absorption_at_1_per_μm_eV": 8.74, "onset_above_band_gap_eV": 0.87, "onset_of_direct_absorption_at_10_per_μm_eV": 9.24, "direct_absorption_at_589_nm_per_μm": 0, "efficiency_of_an_ideal_solar_cell_0.5_μm_thick_by_direct_absorption_percent": 0.0}, "measured": ["The measured optical gap is 8.37 eV, where the absorption coefficient reaches 100 cm⁻¹, at 78 K, by optical absorption, on a single crystal, taken here to be of the form with space group Pnma (Harbach and Fischer, Physica Status Solidi (b), 1974).", "A measured optical gap includes the effect of vibrations, which usually narrow it, by as much as 1 eV in the widest gaps. The exciton's binding lowers it too, and only some calculations include that. It can lie above a calculated one where the gap is indirect or forbidden, or where it is read from a Tauc plot, which depends on the kind of transition that is assumed.", "Measured: refractive index 1.55 (powder, at 589 nm, least principal value, grain immersion in white light).", "Measured: refractive index 1.557 (orthorhombic (S1_2), at 589 nm, middle principal value).", "Measured: refractive index 1.567 (orthorhombic (S1_2), at 589 nm, greatest principal value)."], "ground_state": {"method": "r²SCAN", "program": "dft", "energy_above_hull_meV_per_atom": 0, "magnetic_order": "none"}, "notes_on_the_results": {"notes": ["Every transition is moved up by 1.18 eV, which makes the least direct gap 7.88 eV, as in HSE06. That is also its band gap, to within 0.02 eV.", "The transition across r²SCAN's least direct gap, at Γ, is forbidden or nearly so: its Kane energy 2|p|²/m is under 0.01 eV. The first transition at that point whose mean Kane energy is 1 eV or more lies 1.01 eV higher.", "Direct absorption that is under 1 per μm, but can still matter in a thick piece, begins at the least direct gap of 7.88 eV.", "Some polarisation reaches 1 per μm at 8.70 eV, and at 8.90 eV all of them do, a spread of 0.21 eV. By axis, it is first reached at 8.70 eV along a, 8.90 eV along b and 8.73 eV along c.", "Up to 15 eV, the mean ε₂, smoothed, has a peak of 3.1 at 12.3 eV."]}, "run_times": {"this_property": ["HSE06 single point with band energies (32 atoms, 18 k-points, bands at 7 k-points): 33 s on 16 vCPUs (AMD EPYC).", "r²SCAN single point with independent-particle optics, 2 runs (32 atoms, 60 k-points): 26 s (1 k-point for the optics, 60 empty bands) and 7.1 min (86 empty bands) on 4 vCPUs (AMD EPYC).", "Together these used 39 vCPU-minutes."]}}